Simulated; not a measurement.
{"subject": "Diffusion of one Ru adatom on bare NiAl(110)", "series": ["Adatoms on bare NiAl(110), in which the adatom changes", "Ru adatoms on bare faces of compounds and semiconductors, in which the substrate changes"], "substrate": "The cell has Al₃₂Ni₃₂ and one adatom, in 11.43 × 9.90 Å at 125°, and is 21.6 Å high. The slab was cut from the bulk crystal, with 4 atomic layers. The lowest 2 are held at the bulk's places. Its lattice constants are r²SCAN+rVV10's. The clean slab was relaxed in each semilocal method, also from one random shake, which found nothing lower by over 0.02 eV.", "method": {"r²SCAN+rVV10": "Plane-wave PAW in the DFT code, with a cutoff of 510 eV (the middle of a smooth one), 3 × 3 k-points centred on Γ, Gaussian smearing of 0.15 eV extrapolated to zero, and a dipole correction. Spin is collinear, with a free moment. Each site and saddle is converged to 0.03 eV/Å on DFT's own forces, and each saddle's DFT curvature along its path is negative or nearly zero, unless a doubt says otherwise. Forces had an SCF tolerance of 1e-6 eV an atom, which is looser than the default. Each energy had the default, and the program's search for lower electronic states.", "rev-vdW-DF2": "Converged in the same way in the same cell, with a cutoff of 420 eV. Its points began at r²SCAN+rVV10's, and it had no search of its own for other sites or paths.", "RPBE": "Converged in the same way in the same cell, with a cutoff of 420 eV. Its points began at r²SCAN+rVV10's, and it had no search of its own for other sites or paths.", "search": "The learned potential PET-OMat-S v1.0.0, corrected to this case's 12 r²SCAN+rVV10 points, proposed the structures. From 5 unlike places it found 2 sites and traced 2 paths between sites. Exchange with the surface's atoms isn't covered. Every energy here is DFT's, but which sites a saddle joins, and the stability of each point in other directions, rest on that corrected potential.", "left_out": "The energies have no zero-point or thermal part, and no spin–orbit coupling. The cell is neutral, and the surface has no defects but those named."}, "known_errors": ["Against 87 measured barriers on flat faces, mostly of metals, r²SCAN+rVV10's median error is 26% (0.08 eV), more often too high than too low, which misses our mark of 20%. Between cases that share an adatom or a substrate and differ by over 0.1 eV, it has the right order in 169 of 186 pairs, with a mean error of 47% of the mean difference. The measurements have errors too, and those of different laboratories sometimes differ severalfold. Only 9 of them aren't on metals (Ge(001), Si(001), TiO2(110), graphene), and there the median error is 31% (0.09 eV), or 26% in PBEsol.", "Against 26 measured adsorption energies of metal atoms, nearly all on metals, r²SCAN+rVV10's median error is 26% (0.53 eV; always guessing the measured median gives 15%), and it binds too strongly in 21. That misses our mark of 10%.", "A harder search from other starts, begun on another potential, was made for 19 random cases of this sort (4 slower ones, on the less symmetric faces above all, had not ended, and may do worse). It changed 1 of 18 barriers by over 0.03 eV (+0.12 eV), and 3 more had a value in only one of the searches. Rearranged structures are only met by chance, and it met one over 0.1 eV below the usual search's lowest in 4 of those cases. In one its lowest site was 0.1 eV (3%) lower.", "Thicker or wider slabs of this sort weren't tried with an adatom."], "meanings": "An adsorption energy is from the clean slab and the free atom, and is negative where the atom binds. A barrier for hopping is the highest saddle on the lowest route that was found from the adatom's lowest site to a copy of it, less that site's energy. A structure counts as rearranged, and not as a site, if an atom of the slab has left its place, or if the adatom lies over 2 Å below where it would touch the slab from above (by covalent radii).", "energies_eV": {"barrier for hopping, in the easiest direction": {"r²SCAN+rVV10": 0.632, "rev-vdW-DF2": 0.581, "RPBE": 0.507}, "adsorption energy": {"r²SCAN+rVV10": -4.544, "rev-vdW-DF2": -4.798, "RPBE": -3.9}}, "agreement_between_methods": ["The barrier for hopping spans 0.125 eV among these 3 methods, or 22% of their mean size.", "The adsorption energy spans 0.898 eV among these 3 methods, or 20% of their mean size.", "They agree on the sign of each energy that more than one of them gives."], "rates_per_second": {"about": "At 25, 100, 250 and 400 °C, for crossing one copy of that saddle from the site that its barrier counts from, by transition-state theory with no tunnelling or recrossing. Every method takes r²SCAN+rVV10's prefactors, which treat the adatom alone, on a held slab, as a quantum harmonic oscillator. The prefactors haven't been checked against measurements, and an error of 0.1 eV in a barrier changes a rate 49-fold at 25 °C and 5.6-fold at 400 °C.", "hopping, in the easiest direction": {"prefactor": "3.4e12, 3.4e12, 3.4e12, 3.4e12 (from vibrations of 3.6, 3.7 and 5.0 THz at the site, and 3.7 and 5.4 THz across the saddle)", "r²SCAN+rVV10": "7.1e1, 9.9e3, 2.8e6, 6.3e7", "rev-vdW-DF2": "5.2e2, 4.8e4, 8.6e6, 1.5e8", "RPBE": "9.2e3, 4.8e5, 4.4e7, 5.4e8", "fastest_over_slowest": "1.3e2, 49, 16, 8.6"}}, "routes_in_r²SCAN+rVV10": {"barrier for hopping, in the easiest direction": "Routes of this height span the whole plane. On the corrected potential one of them has 1 move, of 2.9 Å, and advances by (2.9, 0.0) Å."}, "sites_and_saddles_in_r²SCAN+rVV10": {"lowest site": {"nearest_neighbours_A": "2 Ni at 2.36, 2 Al at 2.50", "height_over_the_clean_slab's_outermost_atom_A": 1.49, "most_displaced_atom_of_the_slab": "Ni, by 0.30 Å", "adatom's_Bader_charge_e": -0.92, "adatom's_Hirshfeld_moment_muB": 1.84, "cell's_moment_muB": 2.46, "change_in_the_work_function_eV": -0.43, "atoms_around_the_adatom_A": "Ru 0.00 0.00 0.00; Ni -1.72 0.00 -1.61; Ni 1.72 0.00 -1.61; Al 0.00 2.01 -1.48; Al 0.00 -2.01 -1.48; Al 0.00 0.00 -3.48; Al -2.91 2.06 -1.48; Al -2.91 -2.06 -1.48; Al 2.91 2.06 -1.48; Al 2.91 -2.06 -1.48"}, "saddle of the hop": {"energy_over_the_lowest_site_eV": 0.632, "nearest_neighbours_A": "1 Ni at 2.28, 1 Al at 2.39", "height_over_the_clean_slab's_outermost_atom_A": 1.67, "most_displaced_atom_of_the_slab": "Ni, by 0.22 Å", "adatom's_Bader_charge_e": -0.69, "adatom's_Hirshfeld_moment_muB": 2.13, "cell's_moment_muB": 2.31, "change_in_the_work_function_eV": -0.51, "adatom's_rough_share_of_the_motion_along_the_path": 0.93, "atoms_around_the_adatom_A": "Ru 0.00 0.00 0.00; Ni -0.68 0.93 -1.97; Al 0.86 -1.39 -1.74; Al -1.95 -1.22 -1.53; Ni 2.17 0.73 -1.76; Al 0.83 2.82 -1.64; Ni -0.65 -3.32 -1.86; Al -2.05 2.83 -1.68; Al 0.84 0.75 -3.78; Ni -3.45 0.76 -1.87; Ni -0.62 -1.25 -3.78"}, "other site 1": {"energy_over_the_lowest_site_eV": 0.406, "nearest_neighbours_A": "2 Al at 2.36, 1 Ni at 2.57, 1 Ni at 2.58", "height_over_the_clean_slab's_outermost_atom_A": 1.62, "most_displaced_atom_of_the_slab": "Al, by 0.22 Å", "adatom's_Bader_charge_e": -0.96, "adatom's_Hirshfeld_moment_muB": 1.91, "cell's_moment_muB": 2.75, "change_in_the_work_function_eV": -0.46, "atoms_around_the_adatom_A": "Ru 0.00 0.00 0.00; Al 1.63 -0.01 -1.71; Al -1.63 -0.01 -1.71; Ni 0.00 1.93 -1.70; Ni 0.00 -1.95 -1.69; Ni 0.00 -0.01 -3.74; Ni 2.96 2.05 -1.82; Ni -2.96 2.04 -1.82; Ni 2.96 -2.07 -1.82; Ni -2.96 -2.07 -1.82"}}, "clean_surface": {"work_function_eV": {"r²SCAN+rVV10": 4.87, "rev-vdW-DF2": 4.87, "RPBE": 4.61}, "top_layer's_d_band_centre_from_the_Fermi_level_eV": {"r²SCAN+rVV10": {"Ni": -1.64}}}, "free_atom": {"moment_muB": {"r²SCAN+rVV10": 4.0, "rev-vdW-DF2": 4.0, "RPBE": 4.0}}, "run_times": ["r²SCAN+rVV10 relaxation of a clean slab (64 atoms): 407 s on 16 vCPUs (AMD EPYC).", "search for sites and paths on the learned potential PET-OMat-S v1.0.0 (65 atoms): 67 s on 8 vCPUs (AMD EPYC).", "r²SCAN+rVV10 single points that steer the search in the DFT code, 3 runs (65 atoms): 142 to 305 s each on 16 vCPUs (Intel Xeon).", "search for sites and paths on the learned potential PET-OMat-S v1.0.0, corrected to the DFT points so far, 2 runs (65 atoms): 142 to 188 s each on 8 vCPUs (AMD EPYC).", "r²SCAN+rVV10 points that settle a minimum, and its search for lower states, in the DFT code, 2 runs (65 atoms): 411 to 434 s each on 16 vCPUs (Intel Xeon).", "r²SCAN+rVV10 points that settle a saddle, and its search for lower states, in the DFT code (65 atoms): 394 s on 16 vCPUs (AMD EPYC).", "r²SCAN+rVV10 single point of a clean slab, with the search for lower states, in the DFT code (64 atoms): 502 s on 16 vCPUs (AMD EPYC).", "r²SCAN+rVV10 states of a free atom in the DFT code (1 atoms): 43 s on 8 vCPUs (AMD EPYC).", "r²SCAN+rVV10 single points for the adatom's vibrations in the DFT code, 2 runs (65 atoms): 418 to 896 s each on 16 vCPUs (AMD EPYC, Intel Xeon).", "rev-vdW-DF2 relaxation of a clean slab, 2 runs (64 atoms): 36 to 160 s each on 16 vCPUs (AMD EPYC).", "rev-vdW-DF2 single point of a clean slab, with the search for lower states, in the DFT code (64 atoms): 246 s on 16 vCPUs (Intel Xeon).", "rev-vdW-DF2 states of a free atom in the DFT code (1 atoms): 24 s on 8 vCPUs (AMD EPYC).", "rev-vdW-DF2 points that settle a minimum, and its search for lower states, in the DFT code (65 atoms): 266 s on 16 vCPUs (Intel Xeon).", "rev-vdW-DF2 points that settle a saddle, and its search for lower states, in the DFT code (65 atoms): 374 s on 16 vCPUs (AMD EPYC).", "RPBE relaxation of a clean slab, 2 runs (64 atoms): 27 to 177 s each on 16 vCPUs (AMD EPYC).", "RPBE single point of a clean slab, with the search for lower states, in the DFT code (64 atoms): 148 s on 16 vCPUs (AMD EPYC).", "RPBE states of a free atom in the DFT code (1 atoms): 16 s on 8 vCPUs (AMD EPYC).", "RPBE points that settle a minimum, and its search for lower states, in the DFT code (65 atoms): 234 s on 16 vCPUs (AMD EPYC).", "RPBE points that settle a saddle, and its search for lower states, in the DFT code (65 atoms): 390 s on 16 vCPUs (Intel Xeon)."]}